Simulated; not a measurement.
{"formula": "Y4MnS7", "space_group": "Cm", "property": "orbital make-up of the electronic states", "method": {"name": "r²SCAN, with Löwdin's projections of the states", "program": "our DFT code", "known_error": "In our tests on 61 crystals, our DFT code and VASP agreed within 0.05 eV on a centre and 1 point on a share nine times in ten, but another choice of orbitals often changes a share by 10 to 60% of itself, and typically moves a centre by 0.1 eV, or by 0.3 for an early metal's d and 0.7 for a metal's p."}, "notes": ["Our DFT code projects the states on free atoms' orbitals, made orthogonal by Löwdin's method, and our own script averages over energy, so counts and shares are approximate.", "A shell's centre is the mean energy of the middle 80% of its filled states, over all its element's atoms, and its marks are the means around their 10% and 90% points. Its count includes its share of the bonds, so a formally empty shell has one too.", "Energies are from the valence-band top, and states are counted down to −12 eV, or −17 for Y 4d and S 3p. A shell may have gaps between its marks, so its centre is a mean and needn't be a level. Weight in a distant band can pull a mark far out, and the centre too.", "The shares of the highest filled and the lowest empty state are means over any states that are degenerate with them. Those within 0.3 eV can differ, since a flatter band nearby can outweigh that state.", "The rest of the states lies in shells that aren't named, such as most elements' outer s, or in no orbital, as between the atoms. Most metals' empty p shells aren't projected on, so their neighbours' counts and shares take in part of that weight.", "The d shell of Y is wide enough to take in part of the neighbours' states, so its weight in the filled states can be too high.", "The remaining notes are on the crystal's structure and ground state.", "r²SCAN can choose the wrong magnetic order, or give one to a crystal that really has none."], "caution": "The crystal's structure or ground state is in some doubt; see the notes after the results.", "structure": {"cell": {"a": 12.553, "b": 3.806, "c": 11.473, "beta": 105.22}, "sites": [["Y", "2a", 0, 0, 0], ["Y", "2a", 0.1179, 0, 0.4387], ["Y", "2a", 0.3073, 0, 0.2023], ["Y", "2a", 0.6929, 0, 0.7967], ["Mn", "2a", 0.8893, 0, 0.5846], ["S", "2a", 0.0368, 0, 0.7822], ["S", "2a", 0.2724, 0, 0.6525], ["S", "2a", 0.3393, 0, 0.9534], ["S", "2a", 0.5041, 0, 0.5167], ["S", "2a", 0.6602, 0, 0.0578], ["S", "2a", 0.7483, 0, 0.3667], ["S", "2a", 0.9642, 0, 0.2216]], "relaxed_in": "r²SCAN", "starting_structure": "a calculated one from the Materials Project"}, "values": {"filled_shells": {"Y 4d": {"electrons_per_atom": 1.7, "centre_eV": null, "lower_mark_eV": null, "upper_mark_eV": -1.4}, "Mn 3d": {"electrons_per_atom": 5.3, "centre_eV": -2.49, "lower_mark_eV": -3.8, "upper_mark_eV": -0.6}, "S 3p": {"electrons_per_atom": 4.8, "centre_eV": -2.49, "lower_mark_eV": -4.0, "upper_mark_eV": -1.0}}, "shares_within_0.3_eV_of_the_valence_band_top_percent": {"S 3p": 57, "Mn 3d": 31, "Y 4d": 8, "the rest": 5}, "shares_within_0.3_eV_of_the_conduction_band_bottom_percent": {"Y 4d": 79, "S 3p": 11, "Mn 3d": 3, "the rest": 7}, "shares_of_the_highest_filled_state_percent": {"S 3p": 57, "Mn 3d": 30, "Y 4d": 9, "the rest": 4}, "shares_of_the_lowest_empty_state_percent": {"Y 4d": 78, "S 3p": 11, "Mn 3d": 4, "the rest": 7}}, "ground_state": {"method": "r²SCAN", "program": "our DFT code", "energy_above_hull_meV_per_atom": 34, "magnetic_order": "antiferromagnetic"}, "notes_on_the_results": {"notes": ["Part of Y 4d lies far down, among the s bands, which pull its lower mark down to −12.1 eV, and can pull its centre too, which comes out at −3.79 eV, so neither is given as a value.", "The remaining notes are on the crystal's structure and ground state.", "Without a U, the gap in r²SCAN of a compound with moments on an open d shell can be several times too narrow."]}, "run_times": {"this_property": ["Our DFT code, r²SCAN single point with density of states (24 atoms, 48 k-points, 360-point k-mesh for the density of states, spin-polarised): 7.0 min on 16 vCPUs (AMD EPYC)."]}}